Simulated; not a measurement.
{"formula": "Rb2GdIrO6", "space_group": "Fm-3m", "property": "optical response and colour of a metal", "method": {"name": "r²SCAN", "program": "dft", "known_error": "In our tests on 21 metals, its reflectance near 633 nm missed the measured one by 4 percentage points in the median, but by 19 to 28 in copper, TiN and AuAl₂, and in an earlier test by 38 in VN."}, "notes": ["The spectrum is that of independent particles, without local fields or spin–orbit coupling. The free electrons' damping isn't calculated, but taken as 0.1 eV. The transitions between bands are smeared by 0.1 eV, and their lifetimes, which would smooth peaks and dips, are left out.", "A reflectance is a flat surface's at normal incidence, and the colour is that of its mirror reflection in daylight. They and ε are means over polarisations. The film is free-standing and has that mean ε, and the sunlight is AM1.5G. The sphere is far smaller than the wavelength, and a value for a range is a mean over photon energy.", "The lowest plasmon is taken as the first energy at which ε₁ rises through zero with an ε₂ under 2, or under 5 if that zero is sharp. The strongest peak of energy loss can lie far higher.", "The remaining notes are on the crystal's structure and ground state.", "Without a U, r²SCAN can turn an insulating oxide or halide with moments into a metal.", "The magnetic orders were compared without spin–orbit coupling, which is strong on Ir, and can change which is lowest.", "r²SCAN can give a metal moments that are too large, or that the real one lacks, and can choose the wrong order."], "caution": "Some of these results are doubtful; see the notes after them.", "values": {"unscreened_plasma_energy_of_free_electrons_eV": 1.37, "polarisation_of_plasmon_and_onset": "in the direction in which the crystal conducts best", "lowest_plasmon_eV": 0.58, "interband_onset_eV": null, "width_of_clear_window_above_plasmon_eV": 0.0, "reflectance_percent": {"450 nm": 53, "550 nm": 37, "633 nm": 35, "650 nm": 34}, "permittivity_at_633_nm": {"ε1": 8.4, "ε2": 9.6}, "interband_ε2": {"0.5 eV": 1.5, "0.75 eV": 19, "1 eV": 4.3, "1.25 eV": 1.1, "1.5 eV": 1.3, "2 eV": 10, "3 eV": 1.2, "5 eV": 0.25}, "colour_CIELAB": {"L*": 68, "a*": -1, "b*": -12, "C*": 12}, "sunlight_absorbed_by_an_opaque_piece_percent": 68, "daylight_through_a_10_nm_film_percent": 42, "width_of_hyperbolic_range_eV": null, "absorption_of_a_small_sphere_in_water_um2_per_um3": {"400 to 700 nm": 33, "700 to 1350 nm": 6.8}, "mean_interband_ε2_from_800_to_2500_nm": 5.6}, "structure": {"cell": {"a": 8.38}, "sites": [["Rb", "8c", 0.25, 0.25, 0.25], ["Gd", "4a", 0, 0, 0], ["Ir", "4b", 0.5, 0.5, 0.5], ["O", "24e", 0.2733, 0, 0]], "relaxed_in": "r²SCAN", "starting_structure": "a guess, made by putting other elements into another crystal's structure, and relaxing or resizing it with learned potentials"}, "ground_state": {"method": "r²SCAN", "program": "dft", "energy_above_hull_meV_per_atom": 5, "magnetic_order": "antiferromagnetic", "kind_of_order_is_decided_in_this_method": false}, "notes_on_the_results": {"notes": ["The free electrons' plasma energy is 1.37 eV (1.6 at 38° from a, 1.6 at 38° from c and 0.6 at 55° from b). The plasmon is given for light polarised in the direction in which the crystal conducts best. With the transitions between bands, the lowest plasmon lies at 0.58 eV, where that polarisation's ε₁ rises through zero and ε₂, with the free electrons' part, is 3.0. With such a loss a zero counts only if its width is under a fifth of its energy, and this one's width is 0.09 eV, which depends on the assumed damping.", "Up to 8 eV, the mean ε₂ of the transitions between bands has local peaks of 21 at 0.8 eV, 10 at 2.4 eV, 0.73 at 3.6 eV and 5.5 at 6.9 eV. For light polarised in the direction in which the crystal conducts best, the ε₂ of the transitions between bands is already over 1 at 0.3 eV, the lowest energy that is looked at, so no onset is given. But it falls under 1 higher up. Counting only energies below 5 eV, it stays there longest from 3.07 eV, and that stretch ends at 5.35 eV. It is over 1 at the plasmon, so no clear window, in which it would stay under 1, opens there.", "At 633 nm, depending on the polarisation, the reflectance runs from 29 to 39%, a contrast of 9 points by the unrounded values.", "Between 0.5 and 5 eV, a small sphere of it in water absorbs with its most prominent peak at 2.76 eV, where its cross-section for each volume is 107 μm² per μm³ and ε is −3.2 + 1.9i for the polarisation that absorbs most. The sphere's plasmon needs ε₁ near −3.5 and a small ε₂.", "From 0.3 eV, the lowest energy that is looked at, to 0.53 eV the crystal is hyperbolic: ε₁ is negative for one polarisation and positive for another, and in both larger in size than ε₂. The loss matters least at 0.40 eV, where ε is −17 + 6.5i at 45° from a and 16 + 1.5i at 55° from c. Its upper end is set by the negative ε₁, and just beyond it ε is −2.6 + 2.9i at 35° from b.", "These are the figures of the magnetic order that is given, and can change much with that order. The plasma energy and colour can be far off if the moments are false. Its magnetic order, with its orbitals, has less symmetry than the structure, and so adds to any difference between polarisations. Domains, or warmth, would average that part out. r²SCAN misplaces the f levels of Gd, so the transitions from or to them are unreliable.", "The order of its spins splits polarisations that the structure makes alike, so its contrast between polarisations and any hyperbolic range may owe something to that order, and aren't given as values.", "The remaining notes are on the crystal's structure and ground state.", "The magnetic order is undecided, since the lowest states are too close to rank with confidence.", "The Ir ions lie on a symmetry axis and, by a rough count from the net moment, may have their d level partly filled. Uniform strains that split it led to no clearly lower state, but no run started from a Jahn–Teller distortion that alternates from ion to ion. So r²SCAN could have missed a gap that needs such a distortion, or an order of the orbitals or charges."]}, "run_times": {"this_property": ["r²SCAN single point with independent-particle optics (20 atoms, 432 k-points, 214 bands, k·p interpolation between the k-points, spin-polarised): 2.8 min on 16 vCPUs (Intel Xeon)."]}}